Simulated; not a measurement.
{"formula": "NaYSi2O6", "space_group": "P2_1/c", "property": "electric field gradients and quadrupole couplings", "method": {"name": "r²SCAN", "program": "dft", "known_error": "In our tests on 74 crystals, 83 quadrupole couplings of various elements lay typically 10% from the measured ones, and within 25% four times in five, though small ones can be far off."}, "notes": ["The gradients are for atoms at rest. Vzz is the tensor's principal value of largest size. A coupling is the size of eQVzz/h, for the isotope's tabulated quadrupole moment Q (Stone, IAEA, INDC(NDS)-0833, 2021). A site's number counts its element's sites in the structure's order.", "The remaining notes are on the crystal's structure and ground state.", "The gap in r²SCAN is typically 20 to 30% too narrow, by our tests."], "caution": "Some of these results are doubtful; see the notes after them.", "values": {"sites": {"Na": {"Vzz_1e21_V_per_m2": 1.17, "asymmetry": 0.45, "Vzz_axis": "at 75° to its shortest bond (to O)", "isotope": "23Na", "quadrupole_coupling_size_MHz": 2.94, "highest_NQR_line_MHz": 1.52}, "Y": {"Vzz_1e21_V_per_m2": -3.59, "asymmetry": 0.84}, "Si1": {"Vzz_1e21_V_per_m2": -4.22, "asymmetry": 0.7}, "Si2": {"Vzz_1e21_V_per_m2": -4.65, "asymmetry": 0.46}, "O1": {"Vzz_1e21_V_per_m2": 3.86, "asymmetry": 0.29, "isotope": "17O", "quadrupole_coupling_size_MHz": 2.39, "highest_NQR_line_MHz": 0.705}, "O2": {"Vzz_1e21_V_per_m2": 4.65, "asymmetry": 0.3, "isotope": "17O", "quadrupole_coupling_size_MHz": 2.88, "highest_NQR_line_MHz": 0.848}, "O3": {"Vzz_1e21_V_per_m2": 4.61, "asymmetry": 0.1, "isotope": "17O", "quadrupole_coupling_size_MHz": 2.86, "highest_NQR_line_MHz": 0.855}, "O4": {"Vzz_1e21_V_per_m2": 4.03, "asymmetry": 0.09, "isotope": "17O", "quadrupole_coupling_size_MHz": 2.49, "highest_NQR_line_MHz": 0.747}, "O5": {"Vzz_1e21_V_per_m2": 7.89, "asymmetry": 0.19, "isotope": "17O", "quadrupole_coupling_size_MHz": 4.88, "highest_NQR_line_MHz": 1.45}, "O6": {"Vzz_1e21_V_per_m2": 7.7, "asymmetry": 0.42, "isotope": "17O", "quadrupole_coupling_size_MHz": 4.77, "highest_NQR_line_MHz": 1.38}}}, "structure": {"cell": {"a": 5.411, "b": 13.73, "c": 7.6, "beta": 109.7}, "sites": [["Na", "4e", 0.1347, 0.2287, 0.0519], ["Y", "4e", 0.0179, 0.5069, 0.752], ["Si", "4e", 0.4192, 0.637, 0.0673], ["Si", "4e", 0.4297, 0.6406, 0.6431], ["O", "4e", 0.2007, 0.5615, 0.0808], ["O", "4e", 0.2124, 0.5668, 0.5152], ["O", "4e", 0.2659, 0.1355, 0.8327], ["O", "4e", 0.2846, 0.1232, 0.3022], ["O", "4e", 0.3167, 0.7484, 0.0816], ["O", "4e", 0.3867, 0.6222, 0.8452]], "relaxed_in": "r²SCAN", "starting_structure": "a calculated one from the Materials Project"}, "ground_state": {"method": "r²SCAN", "program": "dft", "energy_above_hull_meV_per_atom": 5, "magnetic_order": "none"}, "notes_on_the_results": {"notes": ["Where the asymmetry is near 1, Vzz's sign and axis say little."]}, "run_times": {"this_property": ["r²SCAN single point with electric field gradients (40 atoms, 80 k-points): 20 s on 16 vCPUs (Intel Xeon)."]}}